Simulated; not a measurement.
{"formula": "RuIrZnSn", "space_group": "F-43m", "property": "Bader charges", "method": {"name": "r²SCAN, with Bader's analysis of the density", "program": "our DFT code", "known_error": "In our tests on over 100 crystals, our DFT code's and VASP's mean charges of an element differed by 0.01 e in the median, and by about 0.3 e at most, in perchlorates, where our DFT code's match a calculation with all the electrons."}, "notes": ["A Bader charge is not an oxidation state: in a salt it's usually smaller, and in an alloy it also counts how the atoms share the space.", "Our own script averages the atoms' charges, and gives any maximum of the density on a bond between two like atoms of a non-metal or metalloid to those atoms.", "Electrons between the atoms, as in an electride, count as an atom's unless the density has a maximum there.", "The values leave out spin–orbit coupling."], "values": {"mean_charges_e": {"Ru": -0.43, "Ir": -1.04, "Zn": 0.56, "Sn": 0.9}, "mean_basin_volumes_Å3": {"Ru": 16.5, "Ir": 19.3, "Zn": 10.4, "Sn": 13.9}}, "structure": {"cell": {"a": 6.215}, "sites": [["Ru", "4a", 0, 0, 0], ["Ir", "4b", 0.5, 0.5, 0.5], ["Zn", "4c", 0.25, 0.25, 0.25], ["Sn", "4d", 0.75, 0.75, 0.75]], "relaxed_in": "r²SCAN", "starting_structure": "a calculated one from the Alexandria database"}, "ground_state": {"method": "r²SCAN", "program": "our DFT code", "energy_above_hull_meV_per_atom": 38, "magnetic_order": "none"}, "run_times": {"this_property": ["Our DFT code, r²SCAN single point with Bader charges (4 atoms, 15×15×15 k-mesh): 8 s on 4 vCPUs (AMD EPYC)."]}}